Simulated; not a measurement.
{"formula": "Ca2MgZn2", "space_group": "C2/c", "property": "orbital make-up of the electronic states", "method": {"name": "r²SCAN, with Löwdin's projections of the states", "program": "our DFT code", "known_error": "In our tests on 61 crystals, our DFT code and VASP agreed within 0.05 eV on a centre and 1 point on a share nine times in ten, but another choice of orbitals often changes a share by 10 to 60% of itself, and typically moves a centre by 0.1 eV, or by 0.3 for an early metal's d and 0.7 for a metal's p."}, "notes": ["Our DFT code projects the states on free atoms' orbitals, made orthogonal by Löwdin's method, and our own script averages over energy, so counts and shares are approximate.", "A shell's centre is the mean energy of the middle 80% of its filled states, over all its element's atoms, and its marks are the means around their 10% and 90% points. Its count includes its share of the bonds, so a formally empty shell has one too.", "In our tests against measurement (in arXiv:1505.05245 and arXiv:2007.11150), r²SCAN put the d states of Zn and Cd 1.6 to 3.2 eV too high.", "Energies are from the Fermi level, and states are counted down to −17 eV. A shell may have gaps between its marks, so its centre is a mean and needn't be a level. Weight in a distant band can pull a mark far out, and the centre too.", "Densities of states are of both spins, and are converged to about 5%, except beside narrow peaks and in dips. Those at the Fermi level are averaged over about 0.1 eV, so beside a steep edge they take in its tail.", "The empty d shell of Ca is projected on for the shares, and not for the counts.", "The d shell of Ca is wide enough to take in part of the neighbours' states, so its weight at the Fermi level can be too high."], "caution": "Some of these results are doubtful; see the notes after them.", "values": {"filled_shells": {"Zn 3d": {"electrons_per_atom": 10.0, "centre_eV": -7.3, "lower_mark_eV": -7.6, "upper_mark_eV": -7.1}}, "states_at_the_fermi_level_per_eV_per_atom": 0.62, "mean_states_per_eV_per_atom_in_ranges_from_the_fermi_level": {"−1.5 to 0 eV": 0.51, "−0.3 to 0 eV": 0.71, "0 to 0.3 eV": 0.53, "0 to 1.5 eV": 0.67}, "shares_at_the_fermi_level_percent": {"Ca 3d": 44, "the rest": 55}, "states_at_the_fermi_level_per_eV_per_atom_of_its_element": {"Ca 3d": 0.68, "Zn 3d": 0.005}}, "structure": {"cell": {"a": 10.352, "b": 5.962, "c": 8.381, "beta": 103.51}, "sites": [["Ca", "8f", 0.1476, 0.1457, 0.1468], ["Mg", "4e", 0, 0.6348, 0.25], ["Zn", "8f", 0.1434, 0.3504, 0.4998]], "relaxed_in": "r²SCAN", "starting_structure": "a calculated one from the Alexandria database"}, "ground_state": {"method": "r²SCAN", "program": "our DFT code", "energy_above_hull_meV_per_atom": 9, "magnetic_order": "none"}, "notes_on_the_results": {"notes": ["Within 1.5 eV of the Fermi level the density of states, per eV and atom and averaged over about 0.1 eV, is highest (0.86) at +1.10 eV. Within 1.5 eV of the Fermi level it is lowest (0.29) at −1.15 eV.", "The rest of the states lies in shells that aren't named, such as most elements' outer s, or in no orbital, as between the atoms. At the Fermi level it is so large that the named shells are a poor description. Most metals' empty p shells aren't projected on, so their neighbours' counts and shares take in part of that weight."]}, "run_times": {"this_property": ["Our DFT code, r²SCAN single point with density of states, 2 runs (10 atoms, 245 k-points, 1,352-point k-mesh for the density of states): 23 to 42 s each on 16 vCPUs.", "Of these, the runs added for the analysis of the shells (methods run: r²SCAN) used 6.1 vCPU-minutes.", "Of these, the runs added for the analysis of the Fermi level (methods run: r²SCAN) used 11 vCPU-minutes.", "A calculation may also rest on runs that weren't added for it."]}}